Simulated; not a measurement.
{"formula": "V4Ru5Ir", "space_group": "C2/m", "property": "optical response and colour of a metal", "method": {"name": "r²SCAN", "program": "dft", "known_error": "In our tests on 21 metals, its reflectance near 633 nm missed the measured one by 4 percentage points in the median, but by 19 to 28 in copper, TiN and AuAl₂, and in an earlier test by 38 in VN."}, "notes": ["The spectrum is that of independent particles, without local fields or spin–orbit coupling. The free electrons' damping isn't calculated, but taken as 0.1 eV. The transitions between bands are smeared by 0.1 eV, and their lifetimes, which would smooth peaks and dips, are left out.", "A reflectance is a flat surface's at normal incidence, and the colour is that of its mirror reflection in daylight. They and ε are means over polarisations. The film is free-standing and has that mean ε, and the sunlight is AM1.5G. The sphere is far smaller than the wavelength, and a value for a range is a mean over photon energy.", "The lowest plasmon is taken as the first energy at which ε₁ rises through zero with an ε₂ under 2, or under 5 if that zero is sharp. The strongest peak of energy loss can lie far higher. Over 8 eV ε₁ often grazes zero, so the plasmon can be many eV wide, and another zero could have counted. Its energy hasn't been tested against measurement."], "values": {"unscreened_plasma_energy_of_free_electrons_eV": 3.29, "least_unscreened_plasma_energy_over_polarisations_eV": 2.33, "polarisation_of_plasmon_and_onset": "in the direction in which the crystal conducts best", "lowest_plasmon_eV": 10.82, "interband_onset_eV": null, "reflectance_percent": {"450 nm": 68, "550 nm": 65, "633 nm": 66, "650 nm": 66}, "permittivity_at_633_nm": {"ε1": 8.4, "ε2": 53}, "interband_ε2": {"0.5 eV": 72, "0.75 eV": 61, "1 eV": 50, "1.25 eV": 55, "1.5 eV": 56, "2 eV": 52, "3 eV": 37, "5 eV": 10}, "colour_CIELAB": {"L*": 85, "a*": 1, "b*": -2, "C*": 2}, "sunlight_absorbed_by_an_opaque_piece_percent": 34, "daylight_through_a_10_nm_film_percent": 7, "width_of_hyperbolic_range_eV": 0.0, "absorption_of_a_small_sphere_in_water_um2_per_um3": {"400 to 700 nm": 5.6, "700 to 1350 nm": 2.1}, "mean_interband_ε2_from_800_to_2500_nm": 57}, "structure": {"cell": {"a": 13.705, "b": 3.993, "c": 5.266, "beta": 110.26}, "sites": [["V", "4i", 0.1981, 0, 0.6375], ["V", "4i", 0.4128, 0, 0.1507], ["Ru", "2a", 0, 0, 0], ["Ru", "4i", 0.2079, 0, 0.1286], ["Ru", "4i", 0.3861, 0, 0.6449], ["Ir", "2c", 0, 0, 0.5]], "relaxed_in": "r²SCAN", "starting_structure": "a calculated one from the Alexandria database"}, "ground_state": {"method": "r²SCAN", "program": "dft", "energy_above_hull_meV_per_atom": 33, "magnetic_order": "none"}, "notes_on_the_results": {"notes": ["The free electrons' plasma energy is 3.29 eV (3.8 at 3° from c, 3.6 along b and 2.3 nearly perpendicular to the bc plane). The plasmon is given for light polarised in the direction in which the crystal conducts best. That polarisation's ε₁ first rises through zero at 0.44 eV, but with an ε₂ of 74 that is too damped to count as a plasmon. The lowest zero that is sharp, or has little loss, is the plasmon at 10.82 eV.", "For light polarised in the direction in which the crystal conducts best, the ε₂ of the transitions between bands is already over 1 at 0.3 eV, the lowest energy that is looked at, so no onset is given. A clear window, in which it stays under 1 just above the plasmon, is looked for only where the plasmon lies under 5 eV.", "The absorption of a small sphere of it in water has no strong, clear peak between 0.5 and 5 eV, but rises to 37 μm² per μm³ by 5 eV. The sphere's plasmon needs ε₁ near −3.5 and a small ε₂.", "From 2.38 eV to 2.68 eV, ε₁ is negative for one polarisation and positive for another, and that is the widest of several such stretches. But to count as hyperbolic it has to be larger in size than ε₂ in both, and no such range is 0.05 eV wide. Within that stretch it comes nearest at 2.44 eV, where ε is −2.4 + 51i nearly perpendicular to the ab plane and 2.1 + 44i along b."]}, "run_times": {"this_property": ["r²SCAN single point with independent-particle optics (10 atoms, 450 k-points, 169 bands, k·p interpolation between the k-points): 4.7 min on 4 vCPUs (AMD EPYC)."]}}